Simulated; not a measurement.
{"formula": "TiNiIrPt", "space_group": "Pmmm", "property": "surface energy and work function", "of": {"face": "(1 1 1)", "termination": "TiNiIrPt, with TiNiIrPt at 2.19 Å beneath it as cut"}, "method": {"name": "r²SCAN on a slab", "program": "dft", "known_error": "In our r²SCAN tests on four faces of Fe and Ni, work functions were 0.25 to 1.0 eV too low, and Fe's mean surface energy matched measurement; other magnets' are untested."}, "notes": ["The slab was started in the crystal's magnetic order, and no other was tried at the face.", "The surface stress is rough: in our test on one face of a metal, it went from 0.8 to 1.9 N/m with the mesh and the thickness.", "The moments are sizes, for each element's outermost atoms, however deep those lie. Each is within a sphere whose radius is about 0.4 of its atom's shortest bond, so a change in that bond at the face changes the value by that alone.", "The cut breaks 8.0 Ir–Pt (2.73 Å), 8.0 Ni–Ir (2.68 Å), 8.0 Ni–Pt (2.64 Å), 8.0 Ti–Ir (2.64 Å), 8.0 Ti–Ni (2.73 Å) and 8.0 Ti–Pt (2.68 Å) bonds per nm², for the two new faces together.", "The slab is bare and stoichiometric. A learned potential (PET-OMat) chose its cut and starting positions, from which r²SCAN relaxed it. A reconstruction may have been missed, and no other thickness was tried.", "The values leave out spin–orbit coupling.", "The remaining notes are on the crystal's structure and ground state.", "r²SCAN can give a metal moments that are too large, or that the real one lacks, and can choose the wrong order."], "values": {"surface_energy_J_per_m2": 2.38, "work_function_eV": 5.08, "tensile_surface_stress_averaged_over_directions_N_per_m": 2.6, "outer_atoms_move_out_from_slab_middle_A": {"Ti": -0.06, "Ni": -0.06, "Ir": -0.06, "Pt": -0.01}, "moment_within_spheres_of_topmost_atoms_μB": {"Ni": 0.71}, "their_moment_within_spheres_in_the_crystal_μB": {"Ni": 0.59}}, "structure": {"cell": {"a": 3.657, "b": 3.805, "c": 3.929}, "sites": [["Ti", "1a", 0, 0, 0], ["Ni", "1g", 0, 0.5, 0.5], ["Ir", "1f", 0.5, 0.5, 0], ["Pt", "1d", 0.5, 0, 0.5]], "relaxed_in": "r²SCAN", "starting_structure": "a calculated one from the Alexandria database", "slab": {"atoms": 20, "thickness_A": 10.9, "surface_cell": {"a": 5.28, "b": 5.37, "gamma": 61.8}}}, "ground_state": {"method": "r²SCAN", "program": "dft", "energy_above_hull_meV_per_atom": 2, "magnetic_order": "ferromagnetic"}, "run_times": {"this_property": ["The learned potential PET-OMat, first guess at the structure, which DFT may not use (4 atoms): 7 s on 4 vCPUs (AMD EPYC).", "The learned potential PET-OMat, screening and relaxations of candidate slabs, 3 runs (at most 96 atoms): from 20 s (1 face) to 63 s (12 faces) on 16 vCPUs (AMD EPYC), summing to 1.9 min.", "r²SCAN relaxation in a fixed cell, 4 runs (spin-polarised, cell with vacuum): from 29 s (12 atoms, 100 k-points, 4 steps) to 2.0 min (20 atoms, 49 k-points, 5 steps) on 16 vCPUs, summing to 6.3 min.", "r²SCAN single point, 8 runs (spin-polarised): from 16 s (8 atoms, 2,057 k-points) to 3.3 min (24 atoms, 121 k-points, cell with vacuum) on 16 vCPUs, summing to 8.5 min.", "Together these used 4.5 vCPU-hours.", "These runs were for 4 cuts of its faces together."]}}